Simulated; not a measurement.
{"formula": "ZrRhIrIn", "space_group": "I-4m2", "property": "plasma frequency and Fermi velocity", "method": {"name": "r²SCAN", "program": "The DFT code and BoltzTraP2 26.3.1", "known_error": "In our tests on 28 metals, its plasma frequencies missed the measured ones by 13% in the median and were mostly too high, most of all in the magnets Fe and FeSn, at 1.7 and 2.6 times the measured."}, "notes": ["BoltzTraP2 interpolated the bands from 288 irreducible k-points. The sums over the Fermi surface are at 300 K, without spin–orbit coupling. The plasma frequency is Drude's, unscreened. All electrons are taken to have one mean free path λ, which isn't calculated. Correlations that make electrons heavier are left out."], "caution": "Some of these results are doubtful; see the notes after them.", "values": {"plasma_frequency_eV": 4.78, "rms_fermi_velocity_1e5_m_per_s": 7.74, "resistivity_times_mean_free_path_1e-16_ohm_m2": 16.9, "lowest_plasma_frequency_eV": 1.77, "highest_plasma_frequency_eV": 7.89, "resistivity_times_mean_free_path_along_best_axis_1e-16_ohm_m2": 6.29, "resistivity_times_mean_free_path_along_worst_axis_1e-16_ohm_m2": 106}, "structure": {"cell": {"a": 4.355, "c": 7.164}, "sites": [["Zr", "2a", 0, 0, 0], ["Rh", "2c", 0, 0.5, 0.25], ["Ir", "2d", 0, 0.5, 0.75], ["In", "2b", 0, 0, 0.5]], "relaxed_in": "r²SCAN", "starting_structure": "a calculated one from the Open Quantum Materials Database"}, "ground_state": {"method": "r²SCAN", "program": "dft", "energy_above_hull_meV_per_atom": 0, "magnetic_order": "none"}, "notes_on_the_results": {"notes": ["The plasma frequency is 1.77 eV in the ab plane and 7.89 along c, with a root mean square of 4.78. On their own k-mesh, these sums have 0.25 states per eV and atom at the Fermi level.", "The resistivity times λ is 106 × 10⁻¹⁶ Ω m² in the ab plane and 6.29 along c, with a harmonic mean of 16.9.", "Its free electrons move almost only along one direction. Such a metal often opens a gap by a Peierls distortion, which needs a larger cell or less symmetry than the relaxation allows."]}, "run_times": {"this_property": ["r²SCAN single point with band energies, 3 runs (4 atoms, 9×9×9 k-mesh): from 12 s (bands at 105 k-points) to 16 s (bands at 320 k-points) on 4 vCPUs (AMD EPYC), summing to 44 s.", "BoltzTraP2, band interpolation and Boltzmann transport, 2 runs (4 atoms, 4 bands): 10 s (105 irreducible k-points) and 12 s (288 irreducible k-points) on 4 vCPUs (Intel Xeon).", "Together these used 4.4 vCPU-minutes."]}}